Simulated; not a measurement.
{"formula": "YbP5O14", "space_group": "C2/c", "property": "electric field gradients and quadrupole couplings", "method": {"name": "r²SCAN", "program": "dft", "known_error": "In our tests on 74 crystals, none a known magnet or with a U, 83 quadrupole couplings lay typically 10% from the measured ones, but small ones can be far off, and in four salts with nearly degenerate d orbitals Fe's Mössbauer splittings were mostly 1.6 to 3 times too large."}, "notes": ["The gradients are for atoms at rest. Vzz is the tensor's principal value of largest size. A coupling is the size of eQVzz/h, for the isotope's tabulated quadrupole moment Q (Stone, IAEA, INDC(NDS)-0833, 2021). A site's number counts its element's sites in the structure's order.", "Spin–orbit coupling is left out, which can move the gradients at and beside Yb. In our tests it moved some heavy elements' by next to nothing, and Bi's in Bi₂Se₃ by over half.", "The gradients are those of the magnetic state, whose order, uneven filling of the orbitals or slight distortion can give a site a gradient or an asymmetry that the structure's symmetry forbids. Where it makes a site's atoms differ, the largest is given. An NQR line leaves out the hyperfine field of that order, which would split it.", "The remaining notes are on the crystal's structure and ground state.", "r²SCAN binds trivalent Yb too weakly, by about 0.6 eV for each Yb atom beyond its usual error, and divalent YbCl₂ by 0.4, in our tests against measurement. It also puts Yb's filled 4f levels too high, which narrows the gap of a compound of divalent Yb or closes it.", "Beside the open 4f shell of trivalent Ce, Eu or Yb, the gap in r²SCAN usually opens at the 4f levels, and was 4 to 8 times too narrow in our tests on five oxides.", "With spin–orbit coupling a gap in r²SCAN is usually too narrow, so it needn't be nearer the real one than the gap without.", "r²SCAN can choose the wrong magnetic order, or give one to a crystal that really has none."], "caution": "Some of these results are doubtful; see the notes after them.", "structure": {"cell": {"a": 12.859, "b": 12.747, "c": 12.377, "beta": 91.33}, "sites": [["Yb", "4e", 0, 0.0194, 0.25], ["Yb", "4e", 0, 0.4689, 0.25], ["P", "8f", 0.0238, 0.35, 0.5336], ["P", "8f", 0.1493, 0.1691, 0.6037], ["P", "8f", 0.1455, 0.0329, -0.0007], ["P", "8f", 0.1831, 0.364, 0.8906], ["P", "8f", 0.1752, 0.2482, 0.2601], ["O", "8f", 0.0242, 0.3998, 0.4266], ["O", "8f", 0.0594, 0.4047, 0.6335], ["O", "8f", 0.0769, 0.0642, 0.0882], ["O", "8f", 0.086, 0.2408, 0.5228], ["O", "8f", 0.0902, 0.1288, 0.6942], ["O", "8f", 0.092, 0.3022, 0.9437], ["O", "8f", 0.1115, 0.0372, 0.8855], ["O", "8f", 0.1129, 0.1546, 0.2846], ["O", "8f", 0.1266, 0.3496, 0.2322], ["O", "8f", 0.1532, 0.452, 0.8206], ["O", "8f", 0.1938, 0.0834, 0.5265], ["O", "8f", 0.2454, 0.2382, 0.6365], ["O", "8f", 0.2445, 0.2735, 0.8362], ["O", "8f", 0.2494, 0.3979, 0.9929]], "relaxed_in": "r²SCAN", "starting_structure": "a calculated one from the Materials Project"}, "values": {"sites": {"Yb1": {"Vzz_1e21_V_per_m2": null}, "Yb2": {"Vzz_1e21_V_per_m2": null}, "P1": {"Vzz_1e21_V_per_m2": -9.23, "asymmetry": 0.38}, "P2": {"Vzz_1e21_V_per_m2": -4.93, "asymmetry": 0.11}, "P3": {"Vzz_1e21_V_per_m2": -9.2, "asymmetry": 0.44}, "P4": {"Vzz_1e21_V_per_m2": -4.89, "asymmetry": 0.15}, "P5": {"Vzz_1e21_V_per_m2": -9.15, "asymmetry": 0.54}, "O1": {"Vzz_1e21_V_per_m2": 9.04, "asymmetry": 0.09, "Vzz_axis": "towards a neighbouring P", "isotope": "17O", "quadrupole_coupling_size_MHz": 5.59, "highest_NQR_line_MHz": 1.68}, "O2": {"Vzz_1e21_V_per_m2": 8.53, "asymmetry": 0.2, "Vzz_axis": "towards a neighbouring P", "isotope": "17O", "quadrupole_coupling_size_MHz": 5.28, "highest_NQR_line_MHz": 1.57}, "O3": {"Vzz_1e21_V_per_m2": 8.6, "asymmetry": 0.11, "Vzz_axis": "towards a neighbouring P", "isotope": "17O", "quadrupole_coupling_size_MHz": 5.33, "highest_NQR_line_MHz": 1.59}, "O4": {"Vzz_1e21_V_per_m2": 14.0, "asymmetry": 0.3, "Vzz_axis": "at 22° to its shortest bond (to P)", "isotope": "17O", "quadrupole_coupling_size_MHz": 8.66, "highest_NQR_line_MHz": 2.55}, "O5": {"Vzz_1e21_V_per_m2": 7.97, "asymmetry": 0.12, "Vzz_axis": "towards a neighbouring P", "isotope": "17O", "quadrupole_coupling_size_MHz": 4.93, "highest_NQR_line_MHz": 1.48}, "O6": {"Vzz_1e21_V_per_m2": 13.0, "asymmetry": 0.57, "Vzz_axis": "at 26° to its shortest bond (to P)", "isotope": "17O", "quadrupole_coupling_size_MHz": 8.07, "highest_NQR_line_MHz": 2.29}, "O7": {"Vzz_1e21_V_per_m2": 8.81, "asymmetry": 0.07, "Vzz_axis": "towards a neighbouring P", "isotope": "17O", "quadrupole_coupling_size_MHz": 5.45, "highest_NQR_line_MHz": 1.63}, "O8": {"Vzz_1e21_V_per_m2": 9.17, "asymmetry": 0.11, "Vzz_axis": "towards a neighbouring P", "isotope": "17O", "quadrupole_coupling_size_MHz": 5.67, "highest_NQR_line_MHz": 1.7}, "O9": {"Vzz_1e21_V_per_m2": 9.04, "asymmetry": 0.03, "Vzz_axis": "towards a neighbouring P", "isotope": "17O", "quadrupole_coupling_size_MHz": 5.6, "highest_NQR_line_MHz": 1.68}, "O10": {"Vzz_1e21_V_per_m2": 8.07, "asymmetry": 0.33, "Vzz_axis": "towards a neighbouring P", "isotope": "17O", "quadrupole_coupling_size_MHz": 4.99, "highest_NQR_line_MHz": 1.47}, "O11": {"Vzz_1e21_V_per_m2": 13.4, "asymmetry": 0.46, "Vzz_axis": "at 25° to its shortest bond (to P)", "isotope": "17O", "quadrupole_coupling_size_MHz": 8.28, "highest_NQR_line_MHz": 2.39}, "O12": {"Vzz_1e21_V_per_m2": 14.3, "asymmetry": 0.26, "Vzz_axis": "at 21° to its shortest bond (to P)", "isotope": "17O", "quadrupole_coupling_size_MHz": 8.86, "highest_NQR_line_MHz": 2.62}, "O13": {"Vzz_1e21_V_per_m2": 14.6, "asymmetry": 0.19, "Vzz_axis": "at 19° to its shortest bond (to P)", "isotope": "17O", "quadrupole_coupling_size_MHz": 9.01, "highest_NQR_line_MHz": 2.68}, "O14": {"Vzz_1e21_V_per_m2": 13.2, "asymmetry": 0.41, "Vzz_axis": "at 24° to its shortest bond (to P)", "isotope": "17O", "quadrupole_coupling_size_MHz": 8.19, "highest_NQR_line_MHz": 2.38}}}, "ground_state": {"method": "r²SCAN", "program": "dft", "energy_above_hull_meV_per_atom": 0, "magnetic_order": "ferromagnetic", "kind_of_order_is_decided_in_this_method": false}, "notes_on_the_results": {"notes": ["In 10²¹ V/m², Vzz comes out as +8.0 (asymmetry 0.23) at Yb1 and +4.12 (asymmetry 0.95) at Yb2. That isn't given as a value, since the f shell may be partly filled, and this calculation can't be relied on for which of its orbitals are filled.", "By Löwdin's projections, O12's p orbital along the axis of Vzz holds 1.47 electrons, and the two across it 1.81 each on average; O13's p orbital along the axis of Vzz holds 1.47 electrons, and the two across it 1.81 each on average; O4's p orbital along the axis of Vzz holds 1.47 electrons, and the two across it 1.81 each on average. These counts move charge from anions to cations, so they compare only between sites with like neighbours, and to about 0.03 electron. In our tests such counts followed large changes of a gradient, but not always those of about 10%.", "Where the asymmetry is near 1, Vzz's sign and axis say little.", "The remaining notes are on the crystal's structure and ground state.", "The magnetic order is undecided, since the lowest states are too close to rank with confidence.", "The ground state's band edges weren't searched for again with spin–orbit coupling, so its gap with that may be too wide."]}, "run_times": {"this_property": ["r²SCAN single point with electric field gradients (80 atoms, 36 k-points, spin-polarised): 12 min on 16 vCPUs (Intel Xeon).", "r²SCAN single point (80 atoms, 36 k-points, spin-polarised): 16 min on 16 vCPUs (Intel Xeon).", "Together these used 7.5 vCPU-hours."]}}